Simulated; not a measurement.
{"material": "amorphous SiO₂/largely crystalline HfO₂ with an oxide layer of 50% B and 50% Ca, at 10.9×10¹⁴ cations/cm²", "family": "thinner and thicker dipole layers between amorphous silica and largely crystalline hafnia", "design": {"dopant": "B", "codopant": "Ca", "share": 50, "cations": 12}, "added_cations_1e14_per_cm2": {"B": 5.44, "Ca": 5.44}, "method": "Learned potentials made this structure. NEP89 quenched the two films, and PET-MAD relaxed them, and then, with every mass set to 25 u, melted the middle of the stack at 5000 K, held it at 3200 K for 4.5 ps, cooled it to 1400 K in 9 ps and then to 100 K, and relaxed it. r²SCAN at 500 eV (PAW, Γ point, dipole correction) then relaxed it for up to 12 steps, towards 0.12 eV/Å. Atoms tagged 0 stayed where the potentials put them, and those tagged 2 moved as one body. The undoped stacks' and crystalline oxides' values were calculated beforehand in the DFT code, with the same PAW files. A threshold shift is the vacuum step of a blank, which is the same stack with a layer of HfO₂, less this stack's. The blank's layer has as many cations as this one. What HSE06 adds to the blank is taken from a blank with eight. No cell was tested for whether bonds still join the silica to the hafnia.", "check_against_measurements": "At this dose the method failed its check. With La, Al and Y, mean shifts from the blank were 0.37 V off, where predicting no shift gives 0.29, though the three came out in the measured order. From the stack with no layer, which wasn't the check's zero, they were 0.20 V off. The measured values were interpolated or scaled from other doses, and the other elements and quantities are unchecked at this one. No measured shift was compared for B. No measured shift was compared for Ca.", "limits": "There is no silicon channel, gate metal or fixed charge, and the layer was put at the interface by hand. The potentials have no explicit long-range electrostatics. PET-MAD's energies favour large dipoles more than r²SCAN's do, so it probably exaggerates differences between layers. The slab's free faces can set its gap. The melt's height is fixed by an assumed volume for each oxide, which the added thickness mostly repeats.", "note": "This is one small glass. Its step scatters from glass to glass by 0.6 to 1.2 V, depending on the layer, so only the mean of many is a prediction. A state's shares are as the DFT code divides it among the atoms, and another division would give other shares.", "zero_of_the_shifts": "The blank only adds HfO₂ to HfO₂, which should shift nothing, yet its vacuum step lies 0.41 ± 0.05 V from that of the stack with no layer, for an unknown cause. So the zero of these shifts is unsure by about that much, and those from the blank were mostly more negative than the measured ones.", "threshold_shift_of_all_cells_V": {"mean": -0.853, "standard_error": 0.074, "cells": 128, "mean_from_the_stack_with_no_layer": -0.443}, "r2SCAN": {"vacuum_step_hafnia_less_silica_eV": -1.332, "slab_gap_eV": 4.069, "highest_filled_state_shares": {"O": 0.94, "Si": 0.05, "Hf": 0.0, "B": 0.0, "Ca": 0.01}, "lowest_empty_state_shares": {"O": 0.39, "Si": 0.0, "Hf": 0.6, "B": 0.0, "Ca": 0.0}, "threshold_shift_V": -0.416, "largest_force_left_eV_per_angstrom": 0.097, "dopants": {"B": {"effective_coordination_number": 2.79, "oxygen_bond_angstrom": 1.351, "share_of_its_oxygens_on_Si": 0.35, "share_of_its_oxygens_on_Hf": 0.59}, "Ca": {"effective_coordination_number": 4.68, "oxygen_bond_angstrom": 2.336, "share_of_its_oxygens_on_Si": 0.54, "share_of_its_oxygens_on_Hf": 0.5}}, "Si_O_Si_bridges": 39, "oxygens_on_one_Si": 18, "O_O_bonds": 0}, "structure_from_the_learned_potentials": {"cell_angstrom": [10.5, 10.5, 30.0], "elements": "O Si O O O Si Si Si Si O O Si O O O O Si O O O O O O Si O Si O O O O O Si O O O O Si O O Si O O Si O Si Si O O O Si Si Si Si O Si Si O Si O O O Si Si O O O O O O O O O O Hf O O O Hf Hf Hf O O O Hf O O O O Hf Hf Hf Hf O Hf Hf O O O O O Hf Hf O O O Hf Hf Hf O O O O O O O Hf O O O O O O O Hf O O Hf Hf Hf O O Hf O O O O Hf O O O O O O Hf B Ca O O O Ca Ca Ca B O O O Ca O O O O O B Ca B O B O O B O", "tags": "100111011111110000011000110101110111101010111000010100011101000001110001222211122121211111112122112221212221222211121112211212122111221122112212111111111111111111111111111", "positions_angstrom": [[5.425, 8.86, 9.619], [4.524, 10.298, 6.018], [1.972, 4.996, 6.564], [3.347, 0.051, 9.996], [1.966, 6.897, 14.748], [1.426, 5.428, 15.215], [3.104, 3.962, 7.135], [0.976, 8.738, 12.294], [6.371, 7.932, 10.549], [2.302, 7.722, 12.409], [9.493, 6.34, 10.368], [3.412, 4.106, 17.149], [1.925, 2.1, 11.217], [0.766, 4.639, 13.991], [4.598, 0.019, 7.656], [3.506, 0.895, 5.355], [0.924, 6.164, 7.03], [7.426, 4.479, 6.412], [9.435, 8.549, 8.728], [2.041, 8.517, 17.182], [7.617, 8.769, 11.154], [1.912, 10.171, 6.96], [0.801, 6.593, 8.599], [9.848, 1.529, 6.363], [0.633, 8.373, 10.692], [5.789, 1.34, 12.63], [3.828, 8.836, 5.794], [6.677, 0.673, 11.474], [4.62, 3.964, 6.468], [2.0, 1.992, 14.928], [5.08, 4.558, 10.944], [10.366, 7.525, 9.565], [3.237, 8.404, 8.313], [5.683, 0.566, 14.03], [6.282, 2.909, 12.756], [4.265, 6.324, 13.544], [3.305, 1.532, 10.729], [7.57, 10.186, 7.612], [1.557, 0.57, 16.81], [2.565, 8.672, 6.838], [9.031, 0.146, 12.588], [9.697, 3.078, 6.769], [2.719, 9.968, 17.167], [5.449, 7.416, 11.789], [6.364, 4.296, 11.947], [2.15, 1.126, 6.238], [9.974, 0.565, 7.676], [9.91, 5.659, 6.646], [6.497, 2.114, 6.999], [4.645, 3.988, 9.478], [7.138, 0.727, 6.428], [8.077, 10.342, 11.363], [8.919, 4.444, 7.117], [8.658, 4.427, 8.736], [4.135, 9.626, 8.941], [8.153, 5.458, 9.911], [7.008, 6.622, 9.746], [3.138, 7.477, 13.801], [6.092, 4.233, 8.614], [0.371, 6.673, 18.577], [2.488, 2.455, 7.134], [8.942, 10.105, 8.494], [6.124, 3.7, 7.07], [1.508, 7.546, 6.356], [8.492, 1.073, 5.583], [7.777, 4.446, 11.132], [8.753, 0.275, 9.94], [1.409, 10.179, 12.798], [3.309, 4.565, 8.6], [6.03, 0.002, 5.482], [0.724, 1.404, 5.506], [4.26, 2.441, 9.717], [3.613, 2.684, 22.827], [5.363, 3.801, 23.108], [0.116, 5.211, 22.626], [5.356, 5.172, 24.577], [3.218, 9.963, 18.774], [5.626, 9.453, 15.505], [7.189, 5.34, 20.319], [7.116, 1.218, 24.218], [7.114, 10.461, 22.636], [8.863, 9.356, 20.996], [1.862, 10.421, 24.59], [7.238, 0.121, 20.559], [7.11, 7.935, 22.819], [7.099, 9.133, 19.229], [1.973, 9.325, 20.954], [8.854, 1.399, 20.814], [1.84, 8.12, 19.186], [3.604, 0.258, 20.583], [0.082, 5.454, 20.485], [1.769, 2.798, 19.336], [3.601, 5.212, 22.626], [0.099, 0.185, 20.537], [8.867, 3.799, 23.111], [8.86, 5.174, 24.578], [5.204, 9.337, 20.855], [5.131, 3.834, 20.853], [8.868, 10.422, 24.588], [5.364, 10.422, 24.591], [5.361, 9.052, 23.118], [3.505, 5.55, 20.464], [3.61, 10.46, 22.634], [5.434, 8.206, 17.135], [0.116, 2.684, 22.829], [3.607, 6.463, 24.212], [1.864, 3.802, 23.115], [8.849, 8.164, 18.877], [0.115, 10.462, 22.63], [0.109, 7.936, 22.822], [5.367, 2.364, 24.637], [1.856, 7.615, 24.641], [8.899, 4.08, 20.974], [1.751, 6.61, 20.711], [9.071, 7.014, 17.143], [3.615, 1.215, 24.218], [0.316, 5.626, 16.386], [0.091, 4.04, 19.046], [3.953, 8.748, 14.328], [1.866, 2.364, 24.645], [5.361, 7.612, 24.64], [3.607, 7.133, 19.121], [3.94, 10.491, 16.271], [7.108, 6.465, 24.207], [2.746, 4.836, 15.91], [7.106, 5.21, 22.622], [5.472, 7.902, 19.151], [8.861, 9.052, 23.114], [0.115, 1.213, 24.218], [1.851, 1.337, 20.786], [5.588, 1.443, 20.785], [8.967, 2.744, 19.273], [7.117, 2.686, 22.824], [8.857, 7.614, 24.638], [9.616, 1.357, 15.02], [1.893, 4.061, 20.97], [1.859, 9.052, 23.115], [3.609, 7.935, 22.828], [3.864, 2.195, 19.567], [8.89, 6.584, 20.353], [1.86, 5.172, 24.588], [8.865, 2.365, 24.644], [6.982, 6.626, 18.692], [0.109, 6.466, 24.211], [1.999, 1.753, 16.223], [3.232, 0.383, 13.972], [8.704, 9.663, 17.338], [4.239, 1.35, 12.101], [0.158, 1.55, 18.986], [6.873, 6.597, 16.362], [6.384, 2.498, 17.243], [0.245, 6.011, 12.433], [10.281, 6.421, 17.324], [6.37, 5.544, 12.982], [10.29, 8.047, 13.152], [7.669, 1.022, 18.611], [0.463, 1.712, 12.968], [8.802, 2.78, 16.935], [0.083, 9.202, 19.175], [6.817, 0.352, 16.527], [5.414, 6.358, 20.652], [2.49, 2.664, 17.238], [5.364, 6.475, 12.768], [9.054, 9.42, 14.569], [9.257, 2.064, 15.985], [7.088, 8.298, 14.905], [7.757, 0.1, 17.494], [2.986, 4.563, 18.683], [4.972, 4.062, 16.957], [4.91, 2.57, 20.377], [7.266, 3.835, 18.986]]}, "structure_after_r2SCAN": {"cell_angstrom": [10.5, 10.5, 30.0], "elements": "O Si O O O Si Si Si Si O O Si O O O O Si O O O O O O Si O Si O O O O O Si O O O O Si O O Si O O Si O Si Si O O O Si Si Si Si O Si Si O Si O O O Si Si O O O O O O O O O O Hf O O O Hf Hf Hf O O O Hf O O O O Hf Hf Hf Hf O Hf Hf O O O O O Hf Hf O O O Hf Hf Hf O O O O O O O Hf O O O O O O O Hf O O Hf Hf Hf O O Hf O O O O Hf O O O O O O Hf B Ca O O O Ca Ca Ca B O O O Ca O O O O O B Ca B O B O O B O", "tags": "100111011111110000011000110101110111101010111000010100011101000001110001222211122121211111112122112221212221222211121112211212122111221122112212111111111111111111111111111", "positions_angstrom": [[5.41, 8.837, 9.615], [4.524, 10.298, 6.018], [1.972, 4.996, 6.564], [3.335, 0.04, 9.985], [1.822, 6.557, 14.45], [1.351, 5.078, 14.987], [3.104, 3.962, 7.135], [0.947, 8.715, 12.208], [6.364, 7.905, 10.529], [2.259, 7.664, 12.287], [9.488, 6.332, 10.366], [3.37, 3.826, 16.922], [1.888, 2.128, 11.075], [0.692, 4.305, 13.748], [4.598, 0.019, 7.656], [3.506, 0.895, 5.355], [0.924, 6.164, 7.03], [7.426, 4.479, 6.412], [9.435, 8.549, 8.728], [2.054, 8.252, 16.908], [7.604, 8.752, 11.122], [1.912, 10.171, 6.96], [0.801, 6.593, 8.599], [9.848, 1.529, 6.363], [0.622, 8.398, 10.62], [5.748, 1.282, 12.532], [3.828, 8.836, 5.794], [6.612, 0.645, 11.341], [4.62, 3.964, 6.468], [1.995, 1.821, 14.735], [5.072, 4.508, 10.942], [10.348, 7.513, 9.546], [3.237, 8.404, 8.313], [5.635, 0.385, 13.858], [6.301, 2.829, 12.723], [4.185, 6.153, 13.379], [3.281, 1.546, 10.657], [7.57, 10.186, 7.612], [1.532, 0.3, 16.538], [2.565, 8.672, 6.838], [8.939, 0.144, 12.568], [9.697, 3.078, 6.769], [2.702, 9.72, 16.93], [5.46, 7.356, 11.771], [6.362, 4.23, 11.932], [2.15, 1.126, 6.238], [9.974, 0.565, 7.676], [9.91, 5.659, 6.646], [6.497, 2.114, 6.999], [4.647, 3.972, 9.458], [7.138, 0.727, 6.428], [8.03, 10.334, 11.318], [8.919, 4.444, 7.117], [8.658, 4.427, 8.736], [4.135, 9.626, 8.941], [8.15, 5.446, 9.91], [7.004, 6.601, 9.727], [3.048, 7.28, 13.663], [6.092, 4.233, 8.614], [0.367, 6.374, 18.3], [2.488, 2.455, 7.134], [8.942, 10.105, 8.494], [6.124, 3.7, 7.07], [1.508, 7.546, 6.356], [8.492, 1.073, 5.583], [7.766, 4.421, 11.118], [8.758, 0.278, 9.932], [1.38, 10.161, 12.67], [3.309, 4.565, 8.6], [6.03, 0.002, 5.482], [0.724, 1.404, 5.506], [4.268, 2.42, 9.65], [3.577, 2.39, 22.58], [5.327, 3.507, 22.861], [0.08, 4.917, 22.38], [5.32, 4.878, 24.33], [3.141, 9.696, 18.546], [5.594, 9.228, 15.314], [7.159, 5.057, 20.078], [7.08, 0.924, 23.971], [7.078, 10.167, 22.389], [8.831, 9.065, 20.741], [1.826, 10.128, 24.343], [7.208, -0.166, 20.32], [7.074, 7.641, 22.572], [7.079, 8.848, 18.979], [1.943, 9.04, 20.708], [8.821, 1.109, 20.591], [1.82, 7.835, 18.918], [3.566, -0.027, 20.35], [0.064, 5.177, 20.246], [1.732, 2.513, 19.116], [3.565, 4.918, 22.38], [0.072, -0.107, 20.293], [8.83, 3.506, 22.864], [8.824, 4.881, 24.331], [5.171, 9.05, 20.606], [5.071, 3.544, 20.62], [8.832, 10.128, 24.341], [5.327, 10.129, 24.344], [5.324, 8.759, 22.871], [3.479, 5.278, 20.231], [3.574, 10.166, 22.387], [5.414, 7.953, 16.902], [0.079, 2.391, 22.582], [3.57, 6.169, 23.965], [1.828, 3.508, 22.868], [8.825, 7.887, 18.637], [0.079, 10.168, 22.383], [0.073, 7.642, 22.575], [5.331, 2.071, 24.391], [1.82, 7.321, 24.395], [8.872, 3.805, 20.735], [1.72, 6.338, 20.461], [9.047, 6.734, 16.892], [3.578, 0.922, 23.971], [0.23, 5.275, 16.14], [0.062, 3.755, 18.819], [3.837, 8.53, 14.267], [1.83, 2.071, 24.398], [5.325, 7.318, 24.393], [3.589, 6.854, 18.882], [3.955, 10.328, 16.127], [7.072, 6.171, 23.96], [2.693, 4.573, 15.695], [7.07, 4.917, 22.376], [5.458, 7.609, 18.913], [8.825, 8.759, 22.867], [0.079, 0.92, 23.971], [1.814, 1.056, 20.563], [5.57, 1.162, 20.53], [8.934, 2.47, 19.065], [7.081, 2.392, 22.577], [8.82, 7.321, 24.392], [9.679, 1.245, 14.916], [1.865, 3.788, 20.73], [1.823, 8.759, 22.868], [3.573, 7.642, 22.581], [3.825, 1.902, 19.331], [8.87, 6.299, 20.093], [1.824, 4.879, 24.342], [8.828, 2.072, 24.398], [6.95, 6.326, 18.434], [0.073, 6.173, 23.965], [1.964, 1.508, 16.009], [3.222, 0.214, 13.805], [8.696, 9.391, 17.097], [4.193, 1.394, 12.044], [0.12, 1.262, 18.751], [6.87, 6.356, 16.08], [6.305, 2.2, 17.079], [0.31, 5.966, 12.378], [10.243, 6.116, 17.071], [6.353, 5.468, 12.987], [10.278, 8.012, 13.072], [7.663, 0.729, 18.381], [0.468, 1.75, 12.863], [8.714, 2.631, 16.777], [0.058, 8.907, 18.933], [6.837, 0.106, 16.281], [5.394, 6.075, 20.419], [2.434, 2.4, 17.039], [5.341, 6.38, 12.704], [9.002, 9.33, 14.46], [9.242, 1.939, 15.85], [7.035, 8.092, 14.672], [7.756, -0.168, 17.262], [2.977, 4.287, 18.456], [4.92, 3.751, 16.679], [4.872, 2.282, 20.139], [7.189, 3.513, 18.806]]}, "run_times": ["melt and quench of 2 cells with the learned potential PET-MAD, 64 runs (171 atoms): 2,069 to 6,524 s each on 4 vCPUs (AMD EPYC, Intel Xeon).", "r²SCAN relaxation, 128 runs (171 atoms): 123 to 849 s each on 16 vCPUs (AMD EPYC, Intel Xeon).", "HSE06 single point, 4 runs (171 atoms): 473 to 707 s each on 16 vCPUs (AMD EPYC)."]}